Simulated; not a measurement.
{"formula": "AgZnFeF6", "space_group": "P-31c", "property": "orbital make-up of the electronic states", "method": {"name": "r²SCAN+U (U = 2.5 eV on Fe), with Löwdin's projections of the states", "program": "our DFT code", "known_error": "In our tests on eleven compounds of Cr to Ni, VASP's U, which acts on other orbitals than our DFT code's, gave the d states 1 to 9 points more of the valence edge, in one made the lowest empty state another band's, and moved the d states' centre up by up to 0.4 eV and the anion's p down by up to 0.6 in the five where those were compared, while another choice of orbitals often changes a share by 10 to 60% of itself."}, "notes": ["Our DFT code projects the states on free atoms' orbitals, made orthogonal by Löwdin's method, and our own script averages over energy, so counts and shares are approximate.", "A shell's centre is the mean energy of the middle 80% of its filled states, over all its element's atoms, and its marks are the means around their 10% and 90% points. Its count includes its share of the bonds, so a formally empty shell has one too.", "What a shell has below the lowest energy that is counted, as in the 2s bands of N, O and F, is left out, so its count can be short.", "In our tests against measurement (in arXiv:1505.05245 and arXiv:2007.11150), r²SCAN put the d states of Zn and Cd 1.6 to 3.2 eV too high.", "Energies are from the valence-band top, and states are counted down to −12 eV, or −17 for Zn 3d. A shell may have gaps between its marks, so its centre is a mean and needn't be a level. Weight in a distant band can pull a mark far out, and the centre too.", "The U lowers the filled states of the shell that it acts on and raises the empty ones, so these figures depend on its size.", "The shares of the highest filled and the lowest empty state are means over any states that are degenerate with them. Those within 0.3 eV can differ, since a flatter band nearby can outweigh that state.", "The rest of the states lies in shells that aren't named, such as most elements' outer s, or in no orbital, as between the atoms. Most metals' empty p shells aren't projected on, so their neighbours' counts and shares take in part of that weight.", "The remaining notes are on the crystal's structure and ground state.", "In our tests on five chlorides and bromides, the gap in r²SCAN with a U was up to 1.5 eV too narrow. We have tested no fluoride, whose gap may be several eV too narrow.", "r²SCAN+U can choose the wrong magnetic order, or give one to a crystal that really has none."], "values": {"filled_shells": {"Ag 4d": {"electrons_per_atom": 9.9, "centre_eV": -0.59, "lower_mark_eV": -1.8, "upper_mark_eV": -0.1}, "Zn 3d": {"electrons_per_atom": 10.0, "centre_eV": -4.59, "lower_mark_eV": -6.1, "upper_mark_eV": -2.5}, "Fe 3d": {"electrons_per_atom": 5.5, "centre_eV": -6.96, "lower_mark_eV": -8.1, "upper_mark_eV": -3.1}, "F 2p": {"electrons_per_atom": 5.7, "centre_eV": -4.35, "lower_mark_eV": -6.2, "upper_mark_eV": -2.6}}, "shares_within_0.3_eV_of_the_valence_band_top_percent": {"Ag 4d": 84, "F 2p": 13, "Fe 3d": 1, "the rest": 1}, "shares_within_0.3_eV_of_the_conduction_band_bottom_percent": {"Fe 3d": 92, "F 2p": 7, "the rest": 1}, "shares_of_the_highest_filled_state_percent": {"Ag 4d": 80, "F 2p": 18, "Fe 3d": 1, "the rest": 1}, "shares_of_the_lowest_empty_state_percent": {"Fe 3d": 93, "F 2p": 6, "the rest": 1}}, "structure": {"cell": {"a": 5.319, "c": 10.102}, "sites": [["Ag", "2b", 0, 0, 0], ["Zn", "2c", "1/3", "2/3", 0.25], ["Fe", "2d", "2/3", "1/3", 0.25], ["F", "12i", 0.0119, 0.3786, 0.6441]], "relaxed_in": "r²SCAN+U (U = 2.5 eV on Fe)", "starting_structure": "a calculated one from the Alexandria database"}, "ground_state": {"method": "r²SCAN+U", "program": "our DFT code", "energy_above_hull_meV_per_atom": 31, "magnetic_order": "antiferromagnetic"}, "run_times": {"this_property": ["Our DFT code, r²SCAN+U single point with density of states (36 atoms, 45 k-points, 396-point k-mesh for the density of states, spin-polarised): 2.1 min on 16 vCPUs (AMD EPYC)."]}}